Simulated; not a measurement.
{"material": "amorphous SiO₂/largely crystalline HfO₂ with an oxide layer of 75% Al and 25% Ho", "family": "dipole layers between amorphous silica and largely crystalline hafnia", "design": {"dopant": "Al", "codopant": "Ho", "share": 25}, "added_cations_1e14_per_cm2": {"Al": 5.44, "Ho": 1.81}, "method": "Learned potentials made this structure. NEP89 quenched the two films, and PET-MAD relaxed them, and then, with every mass set to 25 u, melted the middle of the stack at 5000 K, held it at 3200 K for 4.5 ps, cooled it to 1400 K in 9 ps and then to 100 K, and relaxed it. r²SCAN in our DFT code at 500 eV (PAW, Γ point, dipole correction) then relaxed it for up to 12 steps, towards 0.12 eV/Å. Atoms tagged 0 stayed where the potentials put them, and those tagged 2 moved as one body. The undoped stacks' and crystalline oxides' values were calculated beforehand in our DFT code, with the same PAW files. A threshold shift is the vacuum step of a blank, which is the same stack with a layer of HfO₂, less this stack's. The learned potential is poor for open 4f shells, so it melted Y in place of Ho, and only the DFT relaxation tells the two apart. There Ho is trivalent, with its 4f electrons held in the core, so their levels are left out of the gap.", "check_against_measurements": "This method missed its check: for six elements, differences between mean shifts were 0.32 V off, where 0.25 was allowed and predicting no change gives 0.44. That supports a large change's direction, and not its size. The other quantities are unchecked. Measured with Al alone, in other stacks: +40 mV for each 10¹⁴/cm² (Suarez-Segovia et al., IEEE Electron Device Letters), and +0.12 V for 0.56 nm of its oxide (Zheng et al., IEEE Transactions on Electron Devices, 2022). No measured shift was compared for Ho.", "limits": "There is no silicon channel, gate metal or fixed charge, and the layer was put at the interface by hand. The potentials have no explicit long-range electrostatics. PET-MAD's energies favour large dipoles more than r²SCAN's do, so it probably exaggerates differences between layers. The slab's free faces can set its gap. The melt's height is fixed by an assumed volume for each oxide, which the added thickness mostly repeats.", "note": "This is one small glass. Its step scatters from glass to glass by 0.6 to 1.2 V, depending on the layer, so only the mean of many is a prediction. A state's shares are as our DFT code divides it among the atoms, and another division would give other shares.", "caution": "Some of these results are doubtful; see the notes after them.", "zero_of_the_shifts": "The blank only adds HfO₂ to HfO₂, which should shift nothing, yet its vacuum step lies 0.26 ± 0.05 V from that of the stack with no layer, for an unknown cause. So the zero of these shifts is unsure by about that much, and those from the blank were mostly more negative than the measured ones.", "threshold_shift_of_all_cells_V": {"mean": 0.084, "standard_error": 0.072, "cells": 127, "mean_from_the_stack_with_no_layer": 0.348}, "r2SCAN": {"vacuum_step_hafnia_less_silica_eV": -1.662, "slab_gap_eV": 3.911, "highest_filled_state_shares": {"O": 0.95, "Si": 0.01, "Hf": 0.02, "Al": 0.01, "Ho": 0.0}, "lowest_empty_state_shares": {"O": 0.45, "Si": 0.0, "Hf": 0.55, "Al": 0.0, "Ho": 0.0}, "threshold_shift_V": 0.273, "largest_force_left_eV_per_angstrom": 0.082, "dopants": {"Al": {"effective_coordination_number": 3.94, "oxygen_bond_angstrom": 1.778, "share_of_its_oxygens_on_Si": 0.32, "share_of_its_oxygens_on_Hf": 0.68}, "Ho": {"effective_coordination_number": 5.28, "oxygen_bond_angstrom": 2.224, "share_of_its_oxygens_on_Si": 0.2, "share_of_its_oxygens_on_Hf": 0.7}}, "Si_O_Si_bridges": 43, "oxygens_on_one_Si": 10, "O_O_bonds": 0}, "structure_from_the_learned_potentials": {"cell_angstrom": [10.5, 10.5, 29.0], "elements": "O O O Si O O Si Si O O O O O O Si O O Si Si O O O Si O O Si Si Si Si O O O Si Si O O O O O O O O O Si O Si O O O O O O Si Si Si O Si O Si O Si O O Si O Si Si O O O O O O O Hf O O O Hf O O O Hf O O O O Hf Hf Hf O Hf Hf Hf O Hf Hf O Hf O Hf Hf O O O Hf Hf O O O O O Hf O O O Hf O O O Hf Hf O Hf O Hf Hf O O O O O O O O O Hf O O O O O O O Al Al O O O O O O Al O Ho O Al O Al Ho O Al O O", "tags": "00101011101100111000011000001111010101111000110011001100011111110000110021212221121112122211212111211121221221111212221222212111111222112222121211111111111111111111", "positions_angstrom": [[1.993, 1.491, 9.044], [4.124, 2.274, 7.647], [1.383, 9.307, 12.354], [9.264, 4.665, 6.122], [1.481, 10.392, 15.079], [5.684, 2.677, 5.615], [4.752, 9.977, 9.709], [4.545, 3.582, 11.222], [7.838, 0.993, 10.334], [8.797, 4.752, 7.677], [8.648, 9.055, 10.377], [1.07, 5.819, 9.934], [2.145, 7.383, 8.107], [10.11, 0.345, 8.799], [6.572, 5.414, 10.633], [0.373, 2.681, 14.12], [3.668, 3.464, 9.849], [0.971, 0.713, 8.036], [4.201, 2.12, 6.041], [4.209, 0.537, 5.679], [8.827, 8.846, 6.132], [6.043, 2.859, 11.382], [8.633, 10.432, 9.399], [0.707, 1.694, 6.753], [6.186, 9.282, 6.112], [2.077, 8.446, 6.874], [9.853, 7.606, 6.442], [4.667, 9.713, 6.5], [6.482, 1.307, 11.219], [3.446, 7.699, 12.454], [7.804, 5.028, 11.633], [6.581, 4.556, 9.249], [0.854, 7.152, 9.071], [8.904, 3.87, 11.421], [7.365, 2.613, 7.746], [5.107, 5.149, 11.287], [4.688, 10.034, 8.088], [3.411, 9.548, 10.527], [10.422, 4.305, 11.711], [0.646, 8.394, 10.144], [3.601, 10.27, 13.202], [10.065, 7.369, 8.068], [2.804, 2.816, 5.468], [7.881, 3.848, 8.664], [5.186, 0.893, 10.327], [7.035, 0.657, 14.273], [1.689, 9.894, 7.479], [1.978, 3.761, 7.745], [8.67, 2.727, 12.532], [7.037, 6.84, 10.044], [3.549, 8.567, 6.199], [7.71, 10.076, 8.135], [3.122, 9.197, 12.101], [0.868, 5.592, 11.543], [2.926, 2.761, 8.614], [8.186, 3.61, 5.449], [1.425, 3.113, 6.36], [5.977, 9.054, 10.161], [9.241, 2.641, 14.051], [8.521, 1.296, 14.582], [7.207, 8.255, 10.769], [6.718, 0.586, 12.658], [7.341, 9.611, 14.798], [0.094, 8.438, 11.676], [9.304, 6.249, 5.706], [7.235, 2.443, 6.124], [7.643, 9.903, 6.525], [7.726, 0.898, 5.833], [8.841, 3.38, 9.881], [2.133, 5.288, 12.451], [0.268, 4.088, 5.789], [0.856, 7.983, 5.891], [8.33, 4.835, 23.498], [3.307, 8.862, 19.171], [1.785, 3.082, 23.122], [6.948, 4.592, 18.822], [8.327, 1.336, 23.494], [0.314, 10.084, 21.737], [9.7, 8.333, 22.023], [1.883, 1.949, 18.844], [4.009, 1.254, 19.924], [0.312, 3.085, 21.735], [4.84, 3.103, 15.641], [1.39, 5.056, 14.998], [4.126, 3.067, 17.478], [3.037, 10.09, 21.539], [0.826, 8.111, 19.647], [1.786, 10.083, 23.124], [1.786, 6.582, 23.118], [7.037, 6.583, 23.126], [1.83, 6.97, 17.295], [0.226, 3.301, 18.88], [4.452, 8.335, 22.021], [2.4, 0.007, 19.608], [3.08, 8.335, 23.49], [7.1, 9.878, 19.542], [5.926, 6.298, 19.333], [6.364, 4.288, 15.986], [7.033, 3.083, 23.123], [8.843, 3.236, 17.79], [7.926, 4.875, 16.928], [1.838, 1.266, 16.619], [0.637, 1.334, 23.55], [3.895, 8.409, 15.306], [3.08, 4.833, 23.489], [9.7, 1.333, 22.023], [7.894, 2.936, 19.538], [5.889, 8.337, 23.551], [5.562, 3.082, 21.733], [4.592, 4.813, 19.994], [3.557, 0.161, 16.656], [0.711, 2.956, 16.858], [3.494, 3.22, 19.289], [3.039, 6.585, 21.535], [5.981, 8.261, 19.939], [5.565, 6.585, 21.736], [4.447, 1.333, 22.023], [0.639, 4.836, 23.548], [8.799, 9.211, 18.793], [8.288, 10.084, 21.54], [7.035, 10.084, 23.123], [9.698, 4.834, 22.023], [8.33, 8.333, 23.496], [2.29, 3.572, 13.743], [0.639, 8.331, 23.549], [2.323, 6.751, 19.121], [7.967, 8.392, 16.705], [4.316, 6.687, 18.304], [9.656, 9.032, 13.04], [9.693, 1.765, 19.856], [9.939, 5.537, 16.702], [8.287, 6.584, 21.54], [0.314, 6.583, 21.729], [5.888, 4.833, 23.547], [6.797, 1.319, 19.522], [3.929, 4.546, 14.566], [4.451, 4.833, 22.019], [5.886, 1.333, 23.549], [3.033, 3.079, 21.536], [3.079, 1.335, 23.498], [9.598, 4.548, 19.943], [8.284, 3.087, 21.539], [10.003, 8.294, 16.789], [5.566, 10.084, 21.73], [3.358, 10.06, 14.924], [0.681, 9.226, 14.08], [10.491, 6.877, 12.064], [8.177, 7.254, 15.081], [1.914, 4.647, 19.185], [6.515, 9.556, 17.575], [1.05, 10.313, 18.008], [1.05, 7.653, 14.669], [0.094, 4.158, 15.717], [5.846, 1.437, 15.015], [3.05, 6.613, 14.248], [2.91, 2.193, 15.125], [0.488, 6.88, 16.162], [8.938, 3.886, 15.065], [8.062, 8.338, 13.736], [4.495, 8.735, 17.352], [7.17, 8.034, 12.331], [10.496, 8.959, 18.359], [7.206, 6.797, 17.645], [3.586, 2.989, 12.352]]}, "structure_after_r2SCAN": {"cell_angstrom": [10.5, 10.5, 29.0], "elements": "O O O Si O O Si Si O O O O O O Si O O Si Si O O O Si O O Si Si Si Si O O O Si Si O O O O O O O O O Si O Si O O O O O O Si Si Si O Si O Si O Si O O Si O Si Si O O O O O O O Hf O O O Hf O O O Hf O O O O Hf Hf Hf O Hf Hf Hf O Hf Hf O Hf O Hf Hf O O O Hf Hf O O O O O Hf O O O Hf O O O Hf Hf O Hf O Hf Hf O O O O O O O O O Hf O O O O O O O Al Al O O O O O O Al O Ho O Al O Al Ho O Al O O", "tags": "00101011101100111000011000001111010101111000110011001100011111110000110021212221121112122211212111211121221221111212221222212111111222112222121211111111111111111111", "positions_angstrom": [[1.993, 1.491, 9.044], [4.124, 2.274, 7.647], [1.417, 9.382, 12.313], [9.264, 4.665, 6.122], [1.571, 10.456, 15.003], [5.684, 2.677, 5.615], [4.758, 10.037, 9.699], [4.602, 3.605, 11.174], [7.877, 1.039, 10.291], [8.797, 4.752, 7.677], [8.622, 9.079, 10.369], [1.061, 5.808, 9.91], [2.145, 7.383, 8.107], [10.11, 0.345, 8.799], [6.58, 5.469, 10.583], [0.481, 2.748, 14.046], [3.678, 3.486, 9.833], [0.971, 0.713, 8.036], [4.201, 2.12, 6.041], [4.209, 0.537, 5.679], [8.827, 8.846, 6.132], [6.11, 2.901, 11.342], [8.639, 10.437, 9.388], [0.707, 1.694, 6.753], [6.186, 9.282, 6.112], [2.077, 8.446, 6.874], [9.853, 7.606, 6.442], [4.667, 9.713, 6.5], [6.531, 1.344, 11.173], [3.468, 7.772, 12.332], [7.832, 5.103, 11.57], [6.589, 4.592, 9.215], [0.854, 7.152, 9.071], [8.919, 3.927, 11.397], [7.365, 2.613, 7.746], [5.13, 5.179, 11.254], [4.688, 10.034, 8.088], [3.381, 9.665, 10.468], [10.437, 4.34, 11.706], [0.65, 8.397, 10.136], [3.662, 10.335, 13.133], [10.065, 7.369, 8.068], [2.804, 2.816, 5.468], [7.881, 3.848, 8.664], [5.225, 0.959, 10.28], [7.177, 0.695, 14.2], [1.689, 9.894, 7.479], [1.978, 3.761, 7.745], [8.685, 2.787, 12.51], [6.995, 6.905, 9.99], [3.549, 8.567, 6.199], [7.71, 10.076, 8.135], [3.14, 9.283, 12.036], [0.915, 5.593, 11.521], [2.926, 2.761, 8.614], [8.186, 3.61, 5.449], [1.425, 3.113, 6.36], [5.942, 9.115, 10.256], [9.347, 2.697, 13.987], [8.668, 1.328, 14.523], [7.195, 8.289, 10.769], [6.813, 0.608, 12.601], [7.468, 9.649, 14.733], [0.167, 8.442, 11.681], [9.304, 6.249, 5.706], [7.235, 2.443, 6.124], [7.643, 9.903, 6.525], [7.726, 0.898, 5.833], [8.852, 3.404, 9.874], [2.225, 5.289, 12.362], [0.268, 4.088, 5.789], [0.856, 7.983, 5.891], [8.622, 4.898, 23.32], [3.352, 8.894, 19.002], [2.078, 3.145, 22.944], [7.176, 4.699, 18.701], [8.62, 1.398, 23.316], [0.607, 10.146, 21.559], [9.993, 8.395, 21.846], [2.105, 2.03, 18.656], [4.229, 1.312, 19.747], [0.605, 3.147, 21.557], [5.023, 3.189, 15.511], [1.508, 5.165, 14.906], [4.402, 3.16, 17.357], [3.33, 10.153, 21.361], [0.84, 8.128, 19.512], [2.079, 10.146, 22.947], [2.079, 6.644, 22.94], [7.33, 6.645, 22.948], [1.966, 7.065, 17.175], [0.444, 3.398, 18.724], [4.745, 8.398, 21.843], [2.589, 0.1, 19.458], [3.373, 8.398, 23.313], [7.214, 9.966, 19.4], [6.072, 6.379, 19.171], [6.53, 4.38, 15.849], [7.326, 3.145, 22.945], [9.033, 3.335, 17.632], [8.079, 5.002, 16.79], [1.949, 1.332, 16.52], [0.93, 1.397, 23.373], [4.015, 8.469, 15.19], [3.373, 4.895, 23.311], [9.993, 1.396, 21.845], [8.117, 3.031, 19.374], [6.182, 8.4, 23.373], [5.855, 3.145, 21.555], [4.843, 4.844, 19.83], [3.642, 0.18, 16.607], [0.889, 3.058, 16.714], [3.71, 3.295, 19.135], [3.331, 6.647, 21.357], [6.024, 8.357, 19.792], [5.857, 6.648, 21.558], [4.74, 1.395, 21.845], [0.932, 4.899, 23.37], [8.893, 9.291, 18.579], [8.581, 10.146, 21.362], [7.328, 10.146, 22.945], [9.991, 4.896, 21.846], [8.623, 8.396, 23.318], [2.42, 3.624, 13.7], [0.932, 8.393, 23.371], [2.43, 6.84, 19.001], [8.088, 8.512, 16.611], [4.435, 6.736, 18.179], [9.712, 9.029, 13.013], [9.941, 1.854, 19.686], [10.098, 5.619, 16.604], [8.579, 6.646, 21.362], [0.607, 6.645, 21.551], [6.181, 4.896, 23.37], [7.026, 1.403, 19.396], [4.046, 4.621, 14.47], [4.744, 4.896, 21.841], [6.179, 1.395, 23.371], [3.326, 3.142, 21.358], [3.372, 1.398, 23.321], [9.831, 4.639, 19.78], [8.577, 3.15, 21.361], [10.15, 8.386, 16.606], [5.859, 10.147, 21.552], [3.45, 10.118, 14.852], [0.739, 9.286, 14.05], [10.581, 6.886, 12.079], [8.26, 7.256, 15.046], [2.13, 4.716, 19.055], [6.594, 9.644, 17.469], [1.152, 10.402, 17.937], [1.221, 7.72, 14.548], [0.215, 4.242, 15.599], [6.01, 1.494, 14.945], [3.175, 6.683, 14.117], [3.083, 2.226, 15.057], [0.651, 6.931, 16.022], [9.058, 3.968, 14.965], [8.13, 8.32, 13.691], [4.608, 8.753, 17.23], [7.196, 7.998, 12.324], [10.61, 9.026, 18.203], [7.308, 6.908, 17.53], [3.682, 2.984, 12.324]]}, "notes_on_the_results": {"known_limit": "Where our DFT code holds a lanthanide's 4f shell in the core, it uses pslibrary's PAW files with an added f projector. That projector was set by agreement with VASP, so a repeat in VASP isn't wholly independent. "}, "run_times": ["melt and quench of 2 cells with the learned potential PET-MAD, 64 runs (164 atoms): 3,241 to 6,886 s each on 4 vCPUs (AMD EPYC, Intel Xeon).", "r²SCAN relaxation in our DFT code, 128 runs (164 atoms): 120 to 968 s each on 16 vCPUs (AMD EPYC, Intel Xeon).", "HSE06 single point in our DFT code, 4 runs (164 atoms): 566 to 756 s each on 16 vCPUs (AMD EPYC, Intel Xeon)."]}